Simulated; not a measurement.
{"formula": "C10H4O2S2", "space_group": "P2_1/c", "property": "band gap under pressure", "method": {"name": "r²SCAN+rVV10, from cells of slightly less and more volume with the shape and atoms relaxed, at 0 K", "program": "dft", "known_error": "In our tests of r²SCAN on nine mostly stiff crystals without moments, the gap's dE/d ln V was on average 1.0 eV from the measured one and its dE/dP 7 meV per GPa, though a soft crystal's error per GPa can be many times that."}, "notes": ["Its molecules, chains or layers are only weakly bound to one another, so the modulus, and any slope per GPa, is rough."], "caution": "The crystal's structure or ground state is in some doubt; see the notes after the results.", "structure": {"cell": {"a": 5.466, "b": 5.779, "c": 13.376, "beta": 103.33}, "sites": [["C", "4e", 0.0745, 0.2013, 0.4518], ["C", "4e", 0.0945, 0.5593, 0.6844], ["C", "4e", 0.1112, 0.1015, 0.8945], ["C", "4e", 0.1596, 0.6, 0.0845], ["C", "4e", 0.2532, 0.1045, 0.5414], ["H", "4e", 0.1207, 0.0789, 0.2402], ["H", "4e", 0.2785, -0.0055, 0.9112], ["O", "4e", 0.4618, 0.1878, 0.5771], ["S", "4e", 0.3309, 0.745, 0.1884]], "relaxed_in": "r²SCAN+rVV10", "starting_structure": "a measured one from the Crystallography Open Database"}, "values": {"gap_slope_with_pressure_meV_per_GPa": -196, "gap_slope_with_log_volume_eV": 2.97, "least_direct_gap_slope_with_log_volume_eV": 1.8, "hydrostatic_bulk_modulus_GPa": 15.2}, "ground_state": {"method": "r²SCAN+rVV10", "program": "dft", "energy_above_hull_meV_per_atom": 273, "band_gap_eV": 1.81, "magnetic_order": "none"}, "notes_on_the_results": {"notes": ["With 2% less and more volume (steps of 0.02 in ln V), and the shape and atoms relaxed, the pressure changes by +0.33 and −0.28 GPa, which is a bulk modulus of 15.2 GPa. Each 1% of volume changes a by 0.32%, b by 0.14% and c by 0.67%, and the angles too.", "The r²SCAN+rVV10 gap changes by −61 meV when squeezed and by +58 meV when stretched, so dE/d ln V is 2.97 eV and dE/dP is −195.7 meV per GPa.", "The least direct gap changes by −37 meV when squeezed and by +35 meV when stretched, so its dE/d ln V is 1.80 eV and its dE/dP is −118.7 meV per GPa.", "The remaining notes are on the crystal's structure and ground state.", "Its volume ends 7% smaller than in the measured structure from which it began. The calculation leaves out thermal and zero-point expansion.", "In our tests on crystals of molecules, so narrow a gap in r²SCAN+rVV10 was typically 25 to 40% narrower than HSE06's, which may itself be too narrow."]}, "run_times": {"this_property": ["r²SCAN+rVV10 relaxation in a fixed cell, 9 runs (36 atoms, 96 k-points): from 20 s (1 step) to 54 s (7 steps) on 16 vCPUs (Intel Xeon), summing to 6.1 min.", "r²SCAN+rVV10 single point with band energies, 3 runs (36 atoms, 24 k-points, bands at 29 k-points): 8 to 23 s each on 16 vCPUs (Intel Xeon), summing to 42 s.", "Together these used 1.8 vCPU-hours."]}}